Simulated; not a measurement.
{"formula": "YbSe", "space_group": "Fm-3m", "property": "the elastic constants, and the bulk, shear and Young's moduli, in a hybrid", "method": {"name": "small strains in a hybrid, starting from the crystal as relaxed in HSEsol", "program": "dft", "run_in": "HSEsol", "as_run": ["The DFT code strained the relaxed crystal in HSEsol. Its stresses aren't corrected for its coarse k-mesh, since r²SCAN may not hold this insulator's state."], "in_general": "The crystal is strained slightly along each independent direction, in the hybrid that relaxed it and its own magnetic order. Each cell's atoms are relaxed on a coarse k-mesh, and r²SCAN's change of stress on a fine one corrects for that, except in a magnetic or correlated insulator, or where a strain nearly closes r²SCAN's gap. The moduli are Hill's means at 0 K. The DFT code relaxes the crystal and each strained cell's atoms, and gives the stresses. Our own scripts combine them and fit the constants."}, "caution": "Some of these results are doubtful; see the notes after them.", "values": {"bulk_modulus_in_GPa": 53, "shear_modulus_in_GPa": 40, "Young's_modulus_in_GPa": 95}, "structure": {"cell": {"a": 5.88}, "sites": [["Yb", "4a", 0, 0, 0], ["Se", "4b", 0.5, 0.5, 0.5]], "relaxed_in": "HSEsol", "starting_structure": "a measured one from the Crystallography Open Database"}, "notes_on_the_results": {"notes": ["The DFT code strained the relaxed crystal in HSEsol. Its stresses aren't corrected for its coarse k-mesh, since r²SCAN may not hold this insulator's state.", "Elastic constants in GPa (atoms relaxed under strains of about 1%): C₁₁ = 133, C₁₂ = 13.3, C₄₄ = 29.7.", "A polycrystal, by Hill's mean: bulk modulus 53.2 GPa, shear modulus 39.5 GPa, Young's modulus 95.0 GPa, Poisson's ratio 0.20."]}, "run_times": {"this_calculation": ["HSEsol relaxation in a fixed cell for the elastic constants, 3 runs (2 atoms, 1,024 k-points, 1 step): 40 to 69 s each on 16 vCPUs, summing to 2.8 min."]}}